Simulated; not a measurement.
{"formula": "Hf2TiPd4Sb4", "space_group": "I-42m", "property": "Pockels effect", "method": {"name": "r²SCAN perturbation theory for χ⁽²⁾, the Raman tensors, the Born charges and the vibrations at Γ, in a clamped cell at 0 K and at low optical frequency", "program": "The DFT code, with our own scripts for combining those by Veithen, Gonze and Ghosez's formula", "known_error": "In our tests on three crystals whose gaps in r²SCAN are under 1.5 eV, CdSe's r was 0.9 times the measured one, GaAs's 1.4 times, and CuCl's had the wrong sign."}, "notes": ["r is in Voigt's notation, with x, y and z along a, b and c. Symmetry gives the entries that aren't listed, and all change sign in the inverted crystal.", "Each largest value is over all polarisations of the light and directions of the field. The field's sense, which isn't given, is the one that makes r positive, and its parts' signs follow that.", "A field E changes the refractive index n by −n³rE/2.", "The values leave out spin–orbit coupling."], "caution": "The crystal's structure or ground state is in some doubt; see the notes after the results.", "structure": {"cell": {"a": 6.278, "c": 12.354}, "sites": [["Hf", "4d", 0, 0.5, 0.25], ["Ti", "2a", 0, 0, 0], ["Pd", "8i", 0.2343, 0.2343, 0.1268], ["Sb", "4c", 0, 0.5, 0], ["Sb", "4e", 0, 0, 0.2635]], "relaxed_in": "r²SCAN", "starting_structure": "a calculated one from the Open Quantum Materials Database"}, "values": {"largest_r_pm_per_V": 1.34, "largest_n3r_pm_per_V": 103, "largest_n3r_over_the_permittivity_along_the_field_pm_per_V": 4.84, "of_the_largest_r": {"light_polarised": "at θ = 54° from z and φ = 45° from x", "field": "at θ = 57° from z and φ = 45° from x", "electrons_part_pm_per_V": 1.99, "ions_part_pm_per_V": -0.65, "clamped_permittivity_along_the_field": 21.2, "vibrations_that_give_most": [{"frequency_cm-1": 193, "part_pm_per_V": -0.13, "kinetic_energy": "58% on Pd, 25% on Sb and 16% on Hf"}, {"frequency_cm-1": 231, "part_pm_per_V": -0.12, "kinetic_energy": "76% on Ti and 15% on Pd"}, {"frequency_cm-1": 128, "part_pm_per_V": -0.1, "kinetic_energy": "54% on Hf, 27% on Sb and 18% on Pd"}]}, "r_pm_per_V": {"r41": 1.17, "r63": 1.12}, "electrons_parts_pm_per_V": {"r41": 1.75, "r63": 1.67}, "ions_parts_pm_per_V": {"r41": -0.57, "r63": -0.54}, "refractive_indices_for_light_polarised": {"across c": 4.282, "along c": 4.183}}, "ground_state": {"method": "r²SCAN", "program": "dft", "energy_above_hull_meV_per_atom": 4, "magnetic_order": "none"}, "notes_on_the_results": {"notes": ["The electrons' response keeps r²SCAN's own gap, which is about 0.7 eV on its k-mesh, though a mesh can miss the band edges. The cell is clamped, as above its acoustic resonances, so the part that a piezoelectric strain adds is left out.", "The product n³r is largest for about the same light and field as r.", "The ratio of n³r to the clamped permittivity along the field is largest for about the same light and field as r.", "The remaining notes are on the crystal's structure and ground state.", "Without spin–orbit coupling, a narrow gap in r²SCAN of a compound of Sb, Te, Hg or Tl can be too wide as well as too narrow."]}, "run_times": {"this_property": ["r²SCAN DFPT Raman tensors and χ⁽²⁾ with their ground state (11 atoms, 4×4×4 k-mesh, 6×6×6 k-mesh for the density and further k-points of its own for the field's response): 8.3 min on 16 vCPUs (Intel Xeon).", "r²SCAN DFPT Γ-point phonons, permittivity and Born charges with their ground state (11 atoms, 5×5×5 k-mesh, further k-points of its own for the field's response): 1.8 min on 16 vCPUs (Intel Xeon).", "Together these used 2.7 vCPU-hours."]}}